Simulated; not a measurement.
{"material": "amorphous Ni₅₀B₃₃W₁₇", "nominal_atomic_percent": {"B": 33.0, "Ni": 50.0, "W": 17.0}, "how_its_cells_were_made": "The learned potential PET-MAD-S 1.6 cooled 6 melts of about 100 atoms (starting temperature 3700 to 4000 K) at 100 to 110 K/ps, with its pressure corrected to DFT's, to 45% of their starting temperature, and then to 300 K in a few ps. VASP, in r²SCAN at one k-point, without spin, then relaxed each glass's atoms and volume at 0 K. So fast a quench leaves more disorder than a real glass has, and the composition may really crystallise or unmix.", "cell": "Number 6 of 6. One cell's values scatter about the glass's.", "atoms_in_the_cell": {"B": 34, "Ni": 51, "W": 17}, "structure": {"method": "A learned potential's quench, relaxed in r²SCAN by VASP.", "cubic_cell_side_angstrom": 10.013, "positions_angstrom": {"B": [[10.0, 1.95, 6.06], [7.68, 4.95, 8.13], [3.68, 5.12, 9.46], [3.85, 2.49, 6.04], [5.4, 5.52, 4.37], [8.57, 6.49, 2.33], [2.55, 7.72, 9.3], [3.58, 0.94, 0.05], [0.77, 1.06, 2.69], [7.02, 4.72, 4.61], [7.19, 3.23, 8.16], [9.81, 7.31, 1.34], [3.98, 6.93, 8.56], [0.62, 6.71, 9.76], [7.21, 7.81, 6.17], [6.93, 9.51, 3.57], [0.64, 4.48, 4.04], [9.71, 9.61, 8.87], [2.64, 6.53, 5.83], [2.08, 9.84, 5.71], [4.25, 6.11, 6.89], [1.6, 9.35, 2.39], [1.12, 3.05, 9.83], [4.98, 9.79, 7.18], [0.88, 3.47, 5.47], [5.37, 8.06, 1.6], [6.96, 2.94, 5.02], [3.87, 4.88, 3.65], [1.84, 3.65, 1.28], [4.98, 3.97, 0.18], [4.1, 1.92, 4.19], [8.02, 2.24, 9.77], [7.44, 6.18, 9.62], [7.99, 4.73, 1.99]], "Ni": [[4.46, 6.67, 2.87], [9.8, 5.79, 8.1], [5.04, 8.97, 3.48], [9.24, 3.63, 8.97], [0.81, 8.03, 8.28], [0.74, 5.39, 5.89], [2.04, 1.82, 5.52], [7.0, 2.16, 1.45], [0.12, 9.51, 1.11], [3.53, 4.72, 1.49], [7.98, 8.38, 1.97], [6.07, 9.94, 1.58], [8.61, 6.48, 5.8], [1.94, 1.54, 1.19], [0.03, 2.41, 4.05], [6.58, 6.23, 1.42], [2.43, 5.82, 7.77], [6.63, 8.05, 9.94], [5.5, 7.77, 7.33], [5.62, 5.82, 8.92], [1.61, 5.02, 9.84], [4.04, 0.35, 5.43], [2.21, 5.93, 3.95], [9.07, 5.55, 0.5], [0.09, 1.42, 9.55], [6.33, 9.42, 5.55], [6.24, 5.62, 6.31], [7.89, 3.18, 3.35], [6.08, 1.42, 3.8], [5.05, 3.57, 4.9], [8.83, 8.87, 7.11], [0.74, 5.4, 2.19], [8.95, 7.92, 9.66], [4.59, 7.19, 5.21], [2.7, 0.7, 3.42], [7.99, 0.2, 0.07], [4.01, 6.9, 0.55], [7.03, 4.15, 0.04], [8.5, 8.78, 4.7], [0.22, 7.96, 3.15], [6.76, 9.63, 8.05], [8.89, 5.26, 3.81], [8.19, 1.28, 5.16], [7.68, 6.94, 7.9], [2.03, 9.71, 9.49], [0.81, 0.38, 7.21], [2.95, 4.39, 5.79], [3.56, 9.35, 1.6], [3.18, 3.0, 9.68], [0.48, 0.09, 4.51], [1.79, 7.58, 1.22]], "W": [[5.78, 4.14, 2.51], [2.65, 8.32, 4.12], [9.69, 3.04, 1.54], [2.37, 3.29, 3.33], [4.44, 2.02, 1.82], [5.67, 1.7, 9.35], [8.56, 0.71, 2.64], [4.63, 3.82, 7.74], [3.27, 1.21, 7.76], [8.56, 3.8, 6.33], [6.02, 1.82, 6.63], [0.7, 7.85, 5.77], [1.36, 3.26, 7.62], [4.57, 9.09, 9.36], [8.46, 1.38, 7.73], [6.89, 7.07, 3.93], [3.04, 8.4, 7.1]]}}, "density": {"method": "The volume that VASP's r²SCAN gave after the learned potential's quench.", "known_error": "Against 31 measured amorphous metals it was 3% high on average, and its root-mean-square error in a change was 9%.", "g_per_cm3": 10.7}, "resistivity": {"method": "Calculated by the Kubo–Greenwood formula, in r²SCAN without spin, by our plane-wave PAW DFT code, at 500 eV on a shifted 3×3×3 mesh. The formula's delta function is broadened to a half-width of 0.1 eV at 1/e of its height. The conductivity is averaged over the axes. The structure is VASP's relaxed one, with no thermal motion, so the temperature enters only by the Fermi function. Spin–orbit coupling, localisation beyond the cell, and a real sample's impurities, voids and surfaces are left out.", "known_error": "It narrowly missed our bar on 93 measured amorphous metals with under 40% of Mn, Fe and Co. It was about 10% low on average, and the root-mean-square error of the logarithm was 26% (32% among films), against 53% for one constant. By a split made afterwards, the 71 that are based on transition metals give 21% against 28%, with 83% of clearly different pairs in the right order, where our bar is 85%. All ten that measure over 300 µΩ cm came out at 0.4 to 0.7 of that. Only one of the 93 held nitrogen, and none was a boride or phosphide of an early transition metal.", "cautions": ["Some of these results are doubtful; see the notes after them."], "at_300_k_microohm_cm": 192.0, "at_other_broadenings_microohm_cm": {"0.05 eV": 209.0, "0.2 eV": 175.0, "0.4 eV": 163.0}, "notes_on_the_results": {"cautions": ["In this cell, the program found no broadening at which the conductivity is level at 300 K.", "Among the checked alloys that were calculated at 100 to 200 µΩ cm, one constant did as well as this method (22%), so a small difference from another such alloy may not be real."]}}, "density_of_states": {"method": "Our sums over the same levels, in r²SCAN without spin, by our plane-wave PAW DFT code, each broadened by exp(−x²/s²) with s = 0.15 eV, and counting both spins.", "known_error": "It wasn't checked against measurements. A measured Sommerfeld coefficient is larger than the bare one, by the electrons' coupling to vibrations and spins.", "at_the_fermi_level_per_ev_and_atom": 0.49}, "run_times": ["r²SCAN ground state and Kubo–Greenwood sums in our DFT code (102 atoms): 121 s on 16 vCPUs (AMD EPYC)."]}